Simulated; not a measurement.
{"formula": "Fe4Ni5", "space_group": "I4/mmm", "property": "magnetic ground state among collinear orders", "method": {"name": "r²SCAN", "program": "dft", "known_error": "On metals of V to Ni other than oxides and halides in our tests, it told rightly whether a magnet has a net moment or is an antiferromagnet in 82 of 96, made strong magnets' net moments 14% too large on average, and gave moments to 13 of 22 that have no magnetic order. Its competing phases and elements may have used one too. Put on one zero, their energies agreed within 0.13 meV per atom in nine of ten, but about one magnetic run in fifty ended in another state."}, "notes": ["The moments are spins alone, and a site's is that within a sphere whose radius is about 0.4 of its atom's shortest bond.", "A label such as Ni1 counts that element's sites, in the structure's order.", "Moments that are too large can reverse the polarisation's sign, as they do in iron.", "r²SCAN puts the magnetic metals Cr, Fe and Co too low in energy beside many of their compounds, so one that has been made can seem unstable, most of all where that element is among its competing phases.", "In our tests r²SCAN made most magnetic metals' net moments too large, a few by over half. A weak moment can be several times too large, and even a large one may not be real."], "caution": "Some of these results are doubtful; see the notes after them.", "structure": {"cell": {"a": 7.621, "c": 3.467}, "sites": [["Fe", "8i", 0.3248, 0, 0], ["Ni", "2a", 0, 0, 0], ["Ni", "8h", 0.3353, 0.3353, 0]], "relaxed_in": "r²SCAN", "starting_structure": "a calculated one from the Alexandria database"}, "values": {"magnetic_order": "ferromagnetic", "kind_of_order_is_decided_in_this_method": true, "net_moment_μB_per_formula_unit": 15.53, "magnetisation_T": 1.8, "site_moments_μB": {"Fe": 3.04, "Ni1": 0.81, "Ni2": 0.83}, "spin_polarisation_at_fermi_level_percent": -69, "list_of_orders": [{"order": "parallel spins", "energy_meV_per_magnetic_atom": 0}, {"order": "spins opposed in none of the Fe–Fe pairs at 2.57 Å, none at 2.67 Å and half at 3.49 Å", "energy_meV_per_magnetic_atom": 75}, {"order": "spins opposed in none of the Fe–Fe pairs at 2.57 Å, none at 2.67 Å and all at 3.49 Å", "energy_meV_per_magnetic_atom": 106}, {"order": "spins opposed in half of the Fe–Fe pairs at 2.57 Å, all at 2.67 Å and none at 3.49 Å", "energy_meV_per_magnetic_atom": 109}, {"order": "spins opposed in all of the Fe–Fe pairs at 2.57 Å, none at 2.67 Å and none at 3.49 Å", "energy_meV_per_magnetic_atom": 173}]}, "ground_state": {"method": "r²SCAN", "program": "dft", "energy_above_hull_meV_per_atom": 30}, "notes_on_the_results": {"notes": ["By their coarse meshes of k-points, the list's energies can be several meV off.", "The polarisation is averaged over about 0.1 eV, and is negative since it favours the minority spin.", "This is the lowest state found from 15 collinear starts. The list's distances and energies, per Fe or Ni atom, are from rougher runs with fewer k-points, on the structure relaxed from parallel spins. With the two compared states relaxed and with the full k-points, the best other state lies 73 meV per Fe or Ni atom higher. The list leaves out further states, from +134 up."]}}